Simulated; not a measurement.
{"formula": "BaTe", "space_group": "Fm-3m", "property": "spin–orbit splittings at the band edges", "method": {"name": "r²SCAN with spin–orbit coupling", "program": "dft", "known_error": "In our tests on 11 semiconductors with no atom heavier than tellurium, r²SCAN's split-off energies were typically 5% under the measured ones (in Carrier and Wei, arXiv:cond-mat/0403409), while its gaps are usually too narrow, and its spin splittings have had only one test against measurement (Sakano et al., arXiv:1205.3005)."}, "notes": ["The bands, and so the gap, were made self-consistent with spin–orbit coupling, with no atom moved.", "The crystal has an inversion, which with time reversal keeps every level twofold, so no band's spins are split.", "The remaining notes are on the crystal's structure and ground state.", "The gap in r²SCAN+rVV10 is typically 20 to 30% too narrow, by our tests.", "With spin–orbit coupling a gap in r²SCAN+rVV10 is usually too narrow, so it needn't be nearer the real one than the gap without."], "structure": {"cell": {"a": 7.016}, "sites": [["Ba", "4a", 0, 0, 0], ["Te", "4b", 0.5, 0.5, 0.5]], "relaxed_in": "r²SCAN+rVV10", "starting_structure": "a measured one from the Crystallography Open Database"}, "values": {"r²SCAN_gap_without_the_coupling_eV": 1.96, "r²SCAN_gap_with_the_coupling_eV": 1.7, "valence_top_at": "Γ", "conduction_bottom_at": "X", "valence_split_off_energy_eV": 0.83, "valence_spin_splitting_meV": 0, "valence_spin_splitting_coefficient_α_eV_Å": 0, "conduction_spin_splitting_meV": 0, "conduction_spin_splitting_coefficient_α_eV_Å": 0}, "ground_state": {"method": "r²SCAN+rVV10", "program": "dft", "energy_above_hull_meV_per_atom": 0, "magnetic_order": "none"}, "notes_on_the_results": {"notes": ["Without the coupling, the valence edge at Γ is a threefold level. With it, the edge there is fourfold, counting spins, and a twofold level lies 830 meV lower, which is the split-off energy.", "Without the coupling, the conduction edge isn't a threefold level that lies clear of the other bands, so it gets no split-off energy."]}, "run_times": {"this_property": ["r²SCAN single point, 2 runs (2 atoms): 2 s (5×5×5 k-mesh) and 4 s (432 k-points) on 4 vCPUs.", "r²SCAN single point with band energies, 3 runs (2 atoms, 5×5×5 k-mesh): from 2 s (bands at 6 k-points) to 3 s (bands at 12 k-points) on 4 vCPUs (Intel Xeon), summing to 8 s.", "r²SCAN+SOC single point with band energies (2 atoms, 5×5×5 k-mesh, with a search for the band edges): 18 s on 4 vCPUs (Intel Xeon).", "Together these used 2.1 vCPU-minutes."]}}